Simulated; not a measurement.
{"material": "amorphous SiO₂/largely crystalline HfO₂ with an oxide layer of 75% Mg and 25% W", "family": "dipole layers between amorphous silica and largely crystalline hafnia", "design": {"dopant": "Mg", "codopant": "W", "share": 25}, "added_cations_1e14_per_cm2": {"Mg": 5.44, "W": 1.81}, "method": "Learned potentials made this structure. NEP89 quenched the two films, and PET-MAD relaxed them, and then, with every mass set to 25 u, melted the middle of the stack at 5000 K, held it at 3200 K for 4.5 ps, cooled it to 1400 K in 9 ps and then to 100 K, and relaxed it. r²SCAN at 500 eV (PAW, Γ point, dipole correction) then relaxed it for up to 12 steps, towards 0.12 eV/Å. Atoms tagged 0 stayed where the potentials put them, and those tagged 2 moved as one body. The undoped stacks' and crystalline oxides' values were calculated beforehand in the DFT code, with the same PAW files. A threshold shift is the vacuum step of a blank, which is the same stack with a layer of HfO₂, less this stack's.", "check_against_measurements": "This method missed its check: for six elements, differences between mean shifts were 0.32 V off, where 0.25 was allowed and predicting no change gives 0.44. That supports a large change's direction, and not its size. The other quantities are unchecked. No measured shift was compared for W.", "limits": "There is no silicon channel, gate metal or fixed charge, and the layer was put at the interface by hand. The potentials have no explicit long-range electrostatics. PET-MAD's energies favour large dipoles more than r²SCAN's do, so it probably exaggerates differences between layers. The slab's free faces can set its gap. The melt's height is fixed by an assumed volume for each oxide, which the added thickness mostly repeats.", "note": "This is one small glass. Its step scatters from glass to glass by 0.6 to 1.2 V, depending on the layer, so only the mean of many is a prediction. A state's shares are as the DFT code divides it among the atoms, and another division would give other shares.", "zero_of_the_shifts": "The blank only adds HfO₂ to HfO₂, which should shift nothing, yet its vacuum step lies 0.26 ± 0.05 V from that of the stack with no layer, for an unknown cause. So the zero of these shifts is unsure by about that much, and those from the blank were mostly more negative than the measured ones. This layer's mean shift is negative from the blank and positive from the stack with no layer, so the calculation doesn't show which way it moves a threshold.", "threshold_shift_of_all_cells_V": {"mean": -0.252, "standard_error": 0.067, "cells": 127, "mean_from_the_stack_with_no_layer": 0.016}, "r2SCAN": {"vacuum_step_hafnia_less_silica_eV": -0.882, "slab_gap_eV": 3.404, "highest_filled_state_shares": {"O": 0.95, "Si": 0.02, "Hf": 0.03, "Mg": 0.01, "W": 0.0}, "lowest_empty_state_shares": {"O": 0.39, "Si": 0.0, "Hf": 0.05, "Mg": 0.0, "W": 0.55}, "threshold_shift_V": -0.513, "largest_force_left_eV_per_angstrom": 0.109, "dopants": {"Mg": {"effective_coordination_number": 4.05, "oxygen_bond_angstrom": 2.001, "share_of_its_oxygens_on_Si": 0.68, "share_of_its_oxygens_on_Hf": 0.37}, "W": {"effective_coordination_number": 4.74, "oxygen_bond_angstrom": 1.855, "share_of_its_oxygens_on_Si": 0.1, "share_of_its_oxygens_on_Hf": 0.7}}, "Si_O_Si_bridges": 41, "oxygens_on_one_Si": 14, "O_O_bonds": 0}, "structure_from_the_learned_potentials": {"cell_angstrom": [10.5, 10.5, 28.0], "elements": "O O Si O Si O O O O O Si Si O O O O O O O Si O O Si O O O O O Si O O O O Si O Si O Si O O Si O O O Si O O O Si O Si Si Si Si Si O O O O O O O O O Si Si Si Si O Si O Si O O O Hf O O O O O O O Hf Hf O O O O O Hf Hf O O O O O O Hf Hf O O Hf O Hf O O Hf Hf O Hf Hf O O Hf O Hf O O Hf O O O O O O Hf O Hf O O Hf O O O Hf O Hf Hf O O Hf Hf O O O Mg Mg Mg O W Mg O Mg O O O Mg W O O O O O", "tags": "11101100100001111100010011001010101110101001101101000000001100000111111121221212111222211121221111211111122112211222122221212222112211121122211211111111111111111111", "positions_angstrom": [[3.813, 2.876, 11.378], [10.352, 4.67, 9.452], [1.296, 0.75, 9.057], [2.556, 7.418, 8.476], [9.959, 10.028, 13.958], [6.974, 1.958, 15.577], [2.048, 0.667, 7.649], [3.734, 3.728, 5.716], [1.443, 9.702, 9.553], [0.396, 8.59, 7.432], [4.088, 7.032, 8.126], [5.14, 9.681, 6.597], [4.251, 5.845, 7.039], [4.122, 9.808, 14.521], [2.096, 1.822, 9.94], [6.917, 3.146, 12.403], [0.222, 7.546, 9.844], [9.37, 2.613, 17.986], [7.866, 5.01, 7.327], [4.957, 4.532, 6.4], [5.914, 10.472, 7.799], [8.38, 10.359, 8.768], [1.022, 4.642, 8.29], [4.654, 8.32, 7.336], [4.859, 0.289, 11.365], [6.48, 9.214, 10.071], [7.579, 8.41, 7.628], [7.849, 2.363, 8.066], [7.43, 5.276, 15.388], [9.134, 9.117, 5.555], [1.362, 3.818, 11.59], [1.551, 3.405, 7.378], [7.206, 4.087, 9.776], [1.189, 8.236, 8.78], [6.603, 9.665, 15.354], [0.006, 4.582, 11.169], [5.031, 8.038, 11.713], [7.139, 3.821, 8.146], [4.997, 5.616, 12.022], [9.204, 5.132, 5.184], [2.466, 3.286, 10.516], [6.347, 9.361, 5.522], [3.873, 10.435, 5.924], [2.37, 4.483, 9.358], [5.771, 9.474, 11.498], [7.524, 7.031, 5.44], [9.236, 3.705, 11.571], [2.418, 7.97, 12.89], [2.306, 0.413, 6.066], [10.314, 1.424, 8.929], [7.704, 5.474, 5.778], [7.001, 9.549, 8.622], [0.225, 5.644, 5.571], [2.143, 3.384, 5.836], [7.676, 8.526, 6.002], [5.615, 3.677, 7.617], [6.231, 4.824, 5.372], [2.024, 1.841, 5.332], [4.896, 6.642, 9.462], [10.305, 6.045, 11.762], [0.423, 7.21, 5.115], [0.58, 5.734, 7.165], [1.295, 9.807, 5.4], [1.266, 4.502, 5.007], [0.193, 8.676, 5.84], [5.65, 6.631, 10.939], [7.765, 3.215, 11.076], [8.701, 1.384, 9.061], [8.112, 1.715, 10.525], [7.614, 9.687, 14.103], [6.827, 9.578, 12.708], [3.992, 1.408, 12.2], [8.999, 6.874, 21.158], [4.907, 1.913, 13.449], [7.25, 9.627, 22.932], [5.502, 8.338, 22.552], [7.401, 0.376, 19.271], [2.004, 4.354, 20.969], [1.611, 2.909, 17.649], [3.753, 1.944, 22.991], [2.622, 0.726, 12.651], [1.96, 0.358, 17.37], [5.929, 4.673, 15.026], [9.006, 3.096, 22.557], [0.251, 0.51, 21.458], [5.507, 4.346, 20.972], [0.255, 1.944, 22.986], [5.475, 0.913, 17.481], [10.093, 8.152, 17.566], [3.729, 3.147, 19.25], [9.0, 8.339, 22.551], [8.935, 9.467, 18.676], [3.747, 9.629, 22.926], [7.251, 7.187, 22.979], [0.321, 9.523, 12.711], [3.522, 4.692, 14.333], [3.742, 5.678, 19.397], [2.564, 5.686, 16.94], [7.251, 5.755, 21.452], [7.513, 1.694, 17.473], [9.041, 0.25, 17.154], [3.531, 1.743, 15.781], [5.568, 9.852, 18.832], [8.257, 4.857, 16.8], [2.054, 9.59, 18.873], [3.748, 7.189, 22.978], [3.751, 4.384, 22.924], [3.436, 1.839, 17.728], [0.231, 1.488, 16.77], [0.247, 9.63, 22.923], [3.75, 5.758, 21.452], [5.93, 7.847, 16.471], [7.108, 8.601, 18.111], [7.255, 1.942, 22.993], [3.752, 0.51, 21.464], [0.253, 4.385, 22.92], [2.168, 4.513, 18.816], [5.505, 9.597, 20.974], [2.002, 6.877, 21.154], [5.506, 3.093, 22.559], [2.004, 1.625, 21.17], [4.469, 7.004, 15.187], [5.501, 6.871, 21.162], [4.435, 3.805, 17.054], [1.999, 9.6, 20.968], [9.004, 4.35, 20.969], [2.004, 3.096, 22.554], [5.504, 1.622, 21.177], [5.135, 0.893, 15.186], [7.228, 5.598, 19.382], [9.002, 1.625, 21.173], [7.253, 0.508, 21.465], [0.234, 10.378, 19.322], [0.215, 5.214, 19.136], [3.701, 0.269, 19.346], [2.0, 8.341, 22.548], [10.08, 2.518, 15.287], [5.416, 4.588, 18.823], [0.25, 5.76, 21.447], [7.256, 4.383, 22.927], [8.995, 9.6, 20.972], [8.766, 4.432, 18.721], [2.273, 9.68, 13.892], [0.252, 7.189, 22.974], [6.939, 3.195, 18.636], [7.222, 6.684, 10.777], [9.892, 4.368, 15.499], [8.171, 2.582, 14.049], [0.787, 7.785, 11.838], [4.492, 8.762, 17.66], [4.144, 5.256, 15.887], [4.023, 6.954, 13.195], [0.234, 5.945, 15.998], [9.024, 6.671, 10.302], [8.942, 8.78, 14.355], [8.401, 4.562, 14.318], [1.734, 8.278, 15.653], [5.25, 3.957, 13.101], [1.047, 7.249, 16.865], [1.957, 7.67, 18.46], [5.49, 6.024, 17.293], [0.566, 0.048, 15.018], [8.619, 0.551, 13.813], [7.31, 6.88, 15.404]]}, "structure_after_r2SCAN": {"cell_angstrom": [10.5, 10.5, 28.0], "elements": "O O Si O Si O O O O O Si Si O O O O O O O Si O O Si O O O O O Si O O O O Si O Si O Si O O Si O O O Si O O O Si O Si Si Si Si Si O O O O O O O O O Si Si Si Si O Si O Si O O O Hf O O O O O O O Hf Hf O O O O O Hf Hf O O O O O O Hf Hf O O Hf O Hf O O Hf Hf O Hf Hf O O Hf O Hf O O Hf O O O O O O Hf O Hf O O Hf O O O Hf O Hf Hf O O Hf Hf O O O Mg Mg Mg O W Mg O Mg O O O Mg W O O O O O", "tags": "11101100100001111100010011001010101110101001101101000000001100000111111121221212111222211121221111211111122112211222122221212222112211121122211211111111111111111111", "positions_angstrom": [[3.784, 2.954, 11.288], [10.321, 4.641, 9.43], [1.283, 0.753, 9.049], [2.556, 7.418, 8.476], [9.737, 10.177, 13.804], [6.681, 2.105, 15.425], [2.048, 0.667, 7.649], [3.734, 3.728, 5.716], [1.429, 9.706, 9.555], [0.396, 8.59, 7.432], [4.088, 7.032, 8.126], [5.14, 9.681, 6.597], [4.251, 5.845, 7.039], [3.936, 9.866, 14.34], [2.082, 1.868, 9.882], [6.772, 3.176, 12.297], [0.168, 7.538, 9.791], [9.003, 2.821, 17.756], [7.866, 5.01, 7.327], [4.957, 4.532, 6.4], [5.914, 10.472, 7.799], [8.379, 10.354, 8.776], [1.022, 4.642, 8.29], [4.654, 8.32, 7.336], [4.742, 0.341, 11.228], [6.45, 9.235, 10.058], [7.579, 8.41, 7.628], [7.849, 2.363, 8.066], [7.085, 5.459, 15.153], [9.134, 9.117, 5.555], [1.305, 3.824, 11.549], [1.551, 3.405, 7.378], [7.225, 4.134, 9.753], [1.189, 8.236, 8.78], [6.385, 9.817, 15.289], [-0.063, 4.574, 11.15], [4.883, 8.09, 11.587], [7.139, 3.821, 8.146], [4.867, 5.685, 11.965], [9.204, 5.132, 5.184], [2.417, 3.332, 10.468], [6.347, 9.361, 5.522], [3.873, 10.435, 5.924], [2.351, 4.549, 9.342], [5.638, 9.52, 11.418], [7.524, 7.031, 5.44], [9.182, 3.683, 11.578], [2.227, 8.117, 12.748], [2.306, 0.413, 6.066], [10.3, 1.423, 8.933], [7.704, 5.474, 5.778], [7.001, 9.549, 8.622], [0.225, 5.644, 5.571], [2.143, 3.384, 5.836], [7.676, 8.526, 6.002], [5.615, 3.677, 7.617], [6.231, 4.824, 5.372], [2.024, 1.841, 5.332], [4.922, 6.619, 9.42], [10.207, 6.042, 11.717], [0.423, 7.21, 5.115], [0.58, 5.734, 7.165], [1.295, 9.807, 5.4], [1.266, 4.502, 5.007], [0.193, 8.676, 5.84], [5.597, 6.674, 10.917], [7.715, 3.22, 11.044], [8.69, 1.381, 9.064], [8.066, 1.718, 10.509], [7.412, 9.788, 14.054], [6.62, 9.61, 12.676], [3.887, 1.46, 12.07], [8.585, 7.036, 20.928], [4.768, 1.958, 13.334], [6.835, 9.788, 22.702], [5.088, 8.5, 22.322], [7.009, 0.529, 19.048], [1.59, 4.516, 20.738], [1.249, 3.107, 17.371], [3.339, 2.106, 22.761], [2.479, 0.832, 12.477], [1.547, 0.55, 17.183], [5.593, 4.805, 14.85], [8.591, 3.257, 22.326], [-0.163, 0.672, 21.228], [5.093, 4.508, 20.742], [-0.159, 2.106, 22.755], [5.115, 1.096, 17.302], [9.818, 8.366, 17.4], [3.318, 3.298, 19.027], [8.586, 8.5, 22.32], [8.563, 9.629, 18.447], [3.332, 9.79, 22.696], [6.836, 7.348, 22.749], [0.083, 9.625, 12.566], [3.182, 4.76, 14.131], [3.351, 5.833, 19.164], [2.19, 5.838, 16.697], [6.837, 5.917, 21.222], [7.172, 1.862, 17.318], [8.698, 0.426, 16.949], [3.201, 1.794, 15.556], [5.182, 10.002, 18.606], [7.923, 5.103, 16.576], [1.609, 9.768, 18.661], [3.334, 7.35, 22.748], [3.337, 4.545, 22.694], [3.05, 1.984, 17.499], [-0.13, 1.697, 16.546], [-0.167, 9.791, 22.693], [3.335, 5.919, 21.222], [5.573, 7.988, 16.269], [6.735, 8.736, 17.918], [6.841, 2.104, 22.763], [3.338, 0.672, 21.234], [-0.161, 4.547, 22.69], [1.782, 4.677, 18.586], [5.091, 9.758, 20.744], [1.588, 7.038, 20.924], [5.091, 3.254, 22.329], [1.59, 1.786, 20.94], [4.107, 7.111, 14.988], [5.087, 7.032, 20.932], [4.063, 3.933, 16.84], [1.584, 9.762, 20.738], [8.589, 4.511, 20.739], [1.59, 3.258, 22.324], [5.09, 1.783, 20.947], [4.871, 0.974, 15.076], [6.823, 5.782, 19.155], [8.588, 1.787, 20.942], [6.839, 0.669, 21.235], [-0.184, 10.592, 19.125], [-0.172, 5.406, 18.896], [3.294, 0.403, 19.109], [1.586, 8.502, 22.318], [9.744, 2.738, 15.061], [5.028, 4.745, 18.606], [-0.164, 5.921, 21.216], [6.842, 4.544, 22.697], [8.581, 9.762, 20.742], [8.375, 4.637, 18.493], [2.069, 9.829, 13.74], [-0.162, 7.351, 22.744], [6.579, 3.386, 18.436], [7.172, 6.733, 10.814], [9.575, 4.604, 15.25], [7.943, 2.702, 13.949], [0.584, 7.854, 11.776], [4.143, 8.979, 17.349], [3.794, 5.371, 15.66], [3.808, 7.066, 13.009], [-0.118, 6.217, 15.708], [8.95, 6.629, 10.215], [8.768, 8.923, 14.302], [8.059, 4.743, 14.1], [1.457, 8.492, 15.464], [5.079, 3.996, 12.956], [0.753, 7.432, 16.644], [1.679, 7.844, 18.228], [5.123, 6.168, 17.08], [0.34, 0.283, 14.813], [8.373, 0.66, 13.688], [6.907, 7.057, 15.102]]}, "run_times": ["melt and quench of 2 cells with the learned potential PET-MAD, 64 runs (164 atoms): 1,999 to 5,488 s each on 4 vCPUs (AMD EPYC, Intel Xeon).", "r²SCAN relaxation, 128 runs (164 atoms): 104 to 896 s each on 16 vCPUs (AMD EPYC, Intel Xeon).", "HSE06 single point, 4 runs (164 atoms): 408 to 715 s each on 16 vCPUs (AMD EPYC, Intel Xeon)."]}